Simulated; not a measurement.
{"property": "XPS core-level shifts at a defect", "host": "4H-SiC", "formula": "SiC", "space_group": "P6_3mc", "defect": "an interstitial Au", "symbol": "Au_i(-1)", "charge": -1, "series": ["Core-level shifts of Au in 4H-SiC", "Core-level shifts of the host's atoms around an interstitial guest in 4H-SiC"], "method": "Every value is calculated by DFT, and not measured, in the plane-wave PAW program VASP 6.6.1. The cell has 160 sites, on a lattice from r²SCAN in our DFT code, with one mean-value k-point, a cutoff of 410 eV and the PAW files Au, C and Si_GW. The start is the lowest state of this charge in an earlier search of many sites, shapes and spins, in r²SCAN and HSE06. Its relaxation is in the meta-GGA r²SCAN, as a closed shell. That state's bonds, charges and core levels are used to choose at most three atoms, within 5.5 Å of the defect. On that structure, r²SCAN, the screened hybrid HSE06 and the GGA PBEsol give each one's binding energy as the difference of two total energies (ΔSCF), without and with a whole core hole. Its electron leaves the cell, the valence electrons relax, and the atoms and the other core electrons are held. The hole has no spin, and there is no spin–orbit coupling. Such an energy holds a constant of the PAW file, so only its shift is given, from a reference in the same supercell. Our own code aligns each cell with the perfect one by its far atoms' core levels, and takes out the potential of a charged defect's images, as Kumagai and Oba's point charges (Phys. Rev. B 89, 195205) in the crystal's calculated static permittivity. Bader charges are from critic2, with the smooth valence density summed in the whole density's basins, so they can differ from all-electron ones. The warm-ups start from neutral atoms' density, which in a charged cell draws a harmless warning from VASP's mixer (BRMIX).", "definitions": "A positive shift is to a higher binding energy. It's that between two peaks of one sample, with one Fermi level, in the limit of few defects. A defect that moves the Fermi level also moves all the peaks together, which isn't counted. A charged defect's own potential is counted, with no screening by free carriers or by a nearby defect of the other sign. The initial-state part is from the Kohn–Sham core level in the ground state, and the screening part is the rest, which is negative where the electrons screen the hole better than at the reference. The final state is the one that an SCF with a closed shell reached, and there are no satellites, widths or intensities. Few atoms lie beside a dilute defect, so a shift doesn't show that its peak could be seen. A small v is a vacancy.", "lab_check": "This method missed its lab check, whose mark was a mean miss of 25%. On 36 shifts of a host's atom with one or two known bonds changed, r²SCAN's mean miss was 0.63 eV, or 56% of the measured shifts' mean size (59% in HSE06 and 52% in PBEsol). Of the 34 that were measured at 0.3 eV or more, it gave 33 the right sign and 1 almost no shift, but it gave the smaller shift of Si–H in silicon the wrong sign. All are lines of O, C, Si, Ge or As, so no metal's line was checked, and none was measured at a lone defect in a bulk crystal. They are of the same bond at a surface, at an interface or in a film, where its strain, screening and charge differ. Our shift was too large in 13 of the 14 where our defect was charged (mostly O–H), and too small in 15 of the 22 where it was neutral. On 6 shifts between two forms of a guest, mostly in heavily doped or implanted samples, r²SCAN's mean miss was 2.55 eV (89%), with every sign right. Most of that miss is from two shifts in SiO₂ between forms of opposite charge, which it made about 2.5 times too large.", "known_error": "In our tests in r²SCAN, a cell about twice as large moved 35 shifts at 16 charged defects by a mean 0.02 eV (1.5% of their mean size) and at most 0.08, and 12 shifts at 6 neutral ones by a mean 0.04 eV (6%) and at most 0.15, at a deep defect in silicon. A cutoff of 600 eV with harder PAW files for the light elements moved 20 shifts by a mean 0.01 eV (0.7%). Like atoms' core levels in the perfect cells differ by up to 0.04 eV, and mostly by under 0.01, so a shift of under 0.1 eV means little. Searching 47 defects again, with three times the random moves, found a state that was over 0.1 eV lower at 5 of their 154 stable charges (3%), all in oxides.", "notes": ["The added Au has taken a site of Si, and the atom between the sites is the Si that it ousted.", "Au's PAW file holds its 5s and 5p shells frozen. It wasn't tested, but in our tests on gas molecules such files made W's and Pt's 4f shifts 31 and 4% larger than all-electron ΔSCF's in PySCF.", "In our tests on a few gas molecules, the frozen core of this PAW file for Si made Si 2p shifts about 10% larger than all-electron ΔSCF's in PySCF with bonds to F or Cl, and about 20% with bonds to O."], "lines": [{"line": "Au 4f", "atom": "Au2", "which": "the defect's own Au", "neighbours_in_r²SCAN": "4 C at 2.05 to 2.49 Å and 1 Si at 2.27 Å", "Bader_charge_in_r²SCAN_e": -0.24, "against": "the line of Au_Si(-3) in the same crystal", "shift_eV": {"r²SCAN": 2.15, "HSE06": 2.18, "PBEsol": 1.98}, "agreement_between_methods": "The three methods agree on the sign. They span 0.20 eV, or 10% of their mean size.", "parts_in_r²SCAN_eV": {"initial_state": 1.89, "screening": 0.26}, "alignment_and_images_included_in_r²SCAN_eV": 0.8, "reference_sites_in_r²SCAN": [{"neighbours": "4 C at 2.16 to 2.18 Å", "Bader_charge_e": -0.07}]}, {"line": "Si 2p", "atom": "Si1", "which": "part of the defect itself, on no site of Si's own or sharing one", "neighbours_in_r²SCAN": "3 C at 1.86 to 1.98 Å, 1 Au at 2.27 Å and 5 Si at 2.34 to 2.48 Å", "Bader_charge_in_r²SCAN_e": 1.69, "against": "the mean line of Si's sites in the perfect crystal", "shift_eV": {"r²SCAN": -0.85, "HSE06": -0.82, "PBEsol": -0.77}, "agreement_between_methods": "The three methods agree on the sign. They span 0.08 eV, or 10% of their mean size.", "parts_in_r²SCAN_eV": {"initial_state": -0.48, "screening": -0.37}, "alignment_and_images_included_in_r²SCAN_eV": -0.16, "reference_sites_in_r²SCAN": [{"share": 0.5, "neighbours": "4 C at 1.88 to 1.89 Å", "Bader_charge_e": 2.74, "shift_from_the_mean_eV": -0.02}, {"share": 0.5, "neighbours": "4 C at 1.89 to 1.90 Å", "Bader_charge_e": 2.73, "shift_from_the_mean_eV": 0.02}]}, {"line": "C 1s", "atom": "C7", "which": "the C whose bonds the defect changes most, or one of several such, which is on or near a site of its own, 2.1 Å from the nearest part of the defect", "neighbours_in_r²SCAN": "3 Si at 1.81 to 1.82 Å and 1 Au at 2.07 Å", "Bader_charge_in_r²SCAN_e": -2.39, "against": "the line of C on the same kind of site in the perfect crystal", "shift_eV": {"r²SCAN": -1.23, "HSE06": -1.25, "PBEsol": -1.12}, "shift_from_the_mean_line_of_all_its_sites_eV": {"r²SCAN": -1.25, "HSE06": -1.28, "PBEsol": -1.14}, "agreement_between_methods": "The three methods agree on the sign. They span 0.13 eV, or 11% of their mean size.", "parts_in_r²SCAN_eV": {"initial_state": -1.06, "screening": -0.17}, "alignment_and_images_included_in_r²SCAN_eV": -0.15, "reference_sites_in_r²SCAN": [{"is_this_atom's": true, "share": 0.5, "neighbours": "4 Si at 1.88 to 1.90 Å", "Bader_charge_e": -2.73, "shift_from_the_mean_eV": -0.03}, {"share": 0.5, "neighbours": "4 Si at 1.89 Å", "Bader_charge_e": -2.73, "shift_from_the_mean_eV": 0.03}]}], "structure_in_r²SCAN": {"shape": "One Si lies between the sites, with 3 C at 1.86 to 1.98 Å, 1 Au at 2.27 Å and 5 Si at 2.34 to 2.48 Å. One Au lies 0.43 Å from a 4-fold site of Si, with 4 C at 2.05 to 2.49 Å and 1 Si at 2.27 Å. Those two atoms are 2.27 Å apart. The site of Si that holds Au is of kind 1 of 2, which has 4 C at 1.88 to 1.89 Å in the perfect crystal.", "largest_force_eV_per_Å": 0.02, "triplet_above_the_closed_shell_at_this_structure_and_k_point_eV": 1.6, "nearest_and_most_shifted_atoms": {"columns": "atom, x, y and z (Å from the defect's middle), Bader charge (e), and initial-state shift (eV; Au 4f, C 1s and Si 2p) from its own site in the perfect crystal, or for one of the defect's own atoms from its reference", "rows": ["Si1 -0.815 -0.469 -0.634 +1.69 -0.48", "Au2 0.816 0.469 0.634 -0.24 +1.89", "C3 -1.303 1.302 -0.373 -2.69 +0.05", "C4 0.475 -1.779 -0.369 -2.69 +0.06", "C5 -2.500 -1.444 -0.247 -2.82 +0.97", "C6 0.502 0.289 2.652 -2.40 -0.93", "C7 2.358 1.360 -0.412 -2.39 -1.06", "Si8 -1.067 1.195 -2.260 +2.71 -0.31", "Si9 0.501 -1.518 -2.260 +2.70 -0.30", "Si10 -2.728 0.413 0.437 +2.73 +0.14", "Si11 -1.005 -2.568 0.440 +2.73 +0.13", "Si12 -2.482 -1.432 -2.199 +2.68 -0.13", "C13 0.569 0.331 -2.827 -2.68 -0.23", "Si14 0.529 2.087 2.945 +2.75 -0.53", "Si15 2.073 -0.581 2.949 +2.75 -0.53", "Si16 2.107 2.987 0.353 +2.75 -0.60", "Si17 3.643 0.332 0.357 +2.75 -0.59", "Si18 2.111 1.220 -2.200 +2.77 -0.75", "C19 0.524 2.119 4.837 -2.75 -0.55", "C20 2.099 -0.599 4.841 -2.75 -0.53"]}, "references": {"Au_Si(-3)": "One Au lies on a 4-fold site of Si, with 4 C at 2.16 to 2.18 Å. The site of Si that holds Au is of kind 2 of 2, which has 4 C at 1.89 to 1.90 Å in the perfect crystal."}, "primitive_cell_Å": ["3.0779 0.0000 0.0000", "-1.5390 2.6655 0.0000", "0.0000 0.0000 10.0772"], "supercell_matrix": [[0, 4, 0], [2, -1, -1], [-5, -2, 0]], "nearest_image_Å": 12.3}, "run_times": ["r²SCAN relaxation in VASP, with core levels and a triplet's single point, 2 runs (160 to 161 atoms): 400 to 474 s each on 16 vCPUs (AMD EPYC).", "r²SCAN relaxation of the perfect cell in VASP, with core levels and Bader charges (160 atoms): 369 s on 16 vCPUs (AMD EPYC).", "r²SCAN single point in VASP, and its Bader charges in critic2, 3 runs (160 to 161 atoms): 173 to 228 s each on 16 vCPUs (AMD EPYC, Intel Xeon).", "r²SCAN single points without a core hole and with each, in VASP, from a semilocal warm-up, 4 runs (160 to 161 atoms): 171 to 792 s each on 16 vCPUs (AMD EPYC).", "HSE06 single point without a core hole, in VASP, from a semilocal warm-up, 3 runs (160 to 161 atoms): 380 to 651 s each on 16 vCPUs (AMD EPYC).", "HSE06 single point with a core hole, in VASP, from a semilocal warm-up, 8 runs (160 to 161 atoms): 387 to 1,127 s each on 16 vCPUs (AMD EPYC).", "PBEsol single points without a core hole and with each, in VASP, from a semilocal warm-up, 4 runs (160 to 161 atoms): 191 to 263 s each on 16 vCPUs (AMD EPYC, Intel Xeon).", "PBEsol single point without a core hole, in VASP, from a semilocal warm-up (160 atoms): 72 s on 16 vCPUs (AMD EPYC)."]}